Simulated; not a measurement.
{"formula": "InMoO4", "space_group": "C2/c", "property": "band gap", "method": {"name": "HSE06, without phonons or spin–orbit coupling", "program": "dft", "known_error": "In our one test on a magnet of a 4d or 5d metal HSE06's gap was about 2 eV wider than the measured one, and in 44 magnetic insulators of 3d metals it missed by 0.7 eV on average."}, "notes": ["Those differ slightly, which adds to the error of any difference between the runs, and can by itself fail a check.", "Whether the gap is direct is judged in the zone of the magnetic cell, which is twice as large as the crystal's primitive cell and folds its bands.", "HSE06 with spin–orbit coupling isn't set up here for magnets.", "Spin–orbit coupling, which is left out, may change this gap.", "An atomic sphere holds only a third to three quarters of a 4d or 5d ion's spin.", "The remaining notes are on the crystal's structure and ground state.", "The gap in r²SCAN+U may be too narrow, but a U on Mo or W can also open a gap in a crystal that is really a metal.", "r²SCAN+U can choose the wrong magnetic order, or give one to a crystal that really has none.", "A U can give moments to a compound with one d electron that really has none, as it does the metal SrVO₃, and VO₂, whose ions really pair."], "caution": "Some of these results are doubtful; see the notes after them.", "values": {"band_gap_eV": 1.85, "gap_type": "indirect", "least_direct_gap_eV": 1.95, "band_gap_with_spin_orbit_eV": null, "sizes_of_the_largest_moments_within_atomic_spheres_μB": {"Mo": 0.48}}, "structure": {"cell": {"a": 6.893, "b": 10.992, "c": 4.949, "beta": 132.54}, "sites": [["In", "4e", 0, 0.1381, 0.25], ["Mo", "4e", 0, 0.6011, 0.25], ["O", "8f", 0.1663, 0.2959, 0.6614], ["O", "8f", 0.2427, 0.4642, 0.2308]], "relaxed_in": "r²SCAN+U (U = 2.7 eV on Mo)", "starting_structure": "a calculated one from the Alexandria database"}, "ground_state": {"method": "r²SCAN+U", "program": "dft", "energy_above_hull_meV_per_atom": 42, "band_gap_eV": 1.47, "magnetic_order": "antiferromagnetic"}, "notes_on_the_results": {"notes": ["HSE06 can hold up moments and open a false gap in a compound of a 4d or 5d metal that is really a metal, as many ruthenates and molybdates are.", "The remaining notes are on the crystal's structure and ground state.", "Another structure of this formula, one from Alexandria in space group Cmmm, lies 33 meV per atom below the crystal.", "A U works against bonds between atoms of Mo or W, and favours moments in their place. In this crystal, atoms of Mo or W have moments, and their polyhedra share edges or faces. Not all such neighbours really bond. But if these do, their moments, their couplings and the gap may be false, and a form with shorter bonds may be more stable. An oxide may also seem much more stable than it is: of 36 with such moments, the U lowered the energy above the hull in 28, and by over 100 meV per atom in 11."]}, "run_times": {"this_property": ["HSE06 single point with band energies (24 atoms, 24 k-points, bands at 8 k-points, spin-polarised): 71 s on 16 vCPUs (AMD EPYC).", "PBEsol+U single point, 2 runs (24 atoms, 12 k-points, spin-polarised): 10 to 12 s each on 4 vCPUs (AMD EPYC).", "PBEsol+U search for the lowest filling of the orbitals (24 atoms, 12 k-points, spin-polarised, light settings): 93 s on 4 vCPUs (AMD EPYC).", "HSE06 single point with band energies (24 atoms, 24 k-points, bands at 8 k-points, spin-polarised): 6.2 min on 16 vCPUs (AMD EPYC).", "Together these used 2.1 vCPU-hours."]}}